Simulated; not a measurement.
{"formula": "C20H10Cl2N2O2", "space_group": "P-1", "property": "refractive index and optical absorption", "method": {"name": "r²SCAN+rVV10 by independent particles, moved to HSE06's gap, without excitons, local fields, phonons or spin–orbit coupling", "program": "dft", "known_error": "In our tests on three crystals of molecules or rare-gas atoms the refractive index was 6 to 9% too high, partly because their relaxed cells are denser than the measured ones."}, "notes": ["Local fields, which are strong in a molecule or a molecular ion, would lower the index most along its bonds, and can halve the birefringence, though they hardly changed a carbonate's.", "The onsets rest on HSE06's gap, which is too narrow in such crystals, and leave out excitons, which lower a real edge and so take back much of that error, or reverse it. In our two tests, that gap lay 0.3 and 0.4 eV above the measured edge of absorption.", "Coordinates of k are in the reciprocal axes of the conventional cell."], "caution": "The crystal's structure or ground state is in some doubt; see the notes after the results.", "values": {"refractive_index_at_long_wavelengths": 2.06, "electronic_permittivity": 4.38, "refractive_index_at_589_nm": 2.67, "refractive_index_at_589_nm_by_polarisation": {"at 25° from a": 1.63, "at 27° from c": 2.69, "at 19° from b": 3.66}, "birefringence_at_long_wavelengths": 0.866, "birefringence_at_589_nm": 2.031, "abbe_number": null, "onset_of_direct_absorption_at_1_per_μm_eV": 2.02, "onset_above_band_gap_eV": 0.07, "onset_of_direct_absorption_at_10_per_μm_eV": 2.13, "direct_absorption_at_589_nm_per_μm": 6.6, "efficiency_of_an_ideal_solar_cell_0.5_μm_thick_by_direct_absorption_percent": 13.7}, "structure": {"cell": {"a": 3.719, "b": 6.311, "c": 15.644, "alpha": 94.48, "beta": 90.81, "gamma": 99.06}, "sites": [["C", "2i", 0.0322, 0.3788, 0.0703], ["C", "2i", 0.0686, 0.2527, 0.1435], ["C", "2i", 0.1576, 0.7167, 0.0036], ["C", "2i", 0.1942, 0.599, 0.0738], ["C", "2i", 0.302, 0.4205, 0.643], ["C", "2i", 0.2882, 0.3639, 0.2157], ["C", "2i", 0.3608, 0.31, 0.7128], ["C", "2i", 0.3536, 0.2533, 0.2873], ["C", "2i", 0.4432, 0.6407, 0.644], ["C", "2i", 0.4379, 0.5839, 0.215], ["H", "2i", 0.146, 0.3399, 0.5876], ["H", "2i", 0.2519, 0.1405, 0.7137], ["H", "2i", 0.2426, 0.0841, 0.2865], ["H", "2i", 0.2725, 0.8857, 0.0061], ["H", "2i", 0.5214, 0.8471, 0.1444], ["O", "2i", 0.0781, 0.9388, 0.8564], ["N", "2i", 0.3853, 0.6936, 0.1458], ["Cl", "2i", 0.3554, 0.7811, 0.5569]], "relaxed_in": "r²SCAN+rVV10", "starting_structure": "a measured one from the Crystallography Open Database"}, "ground_state": {"method": "r²SCAN+rVV10", "program": "dft", "energy_above_hull_meV_per_atom": 247, "magnetic_order": "none"}, "notes_on_the_results": {"notes": ["Every transition is moved up by 0.55 eV, which makes the least direct gap 2.02 eV, as in HSE06. The band gap in HSE06 is 1.95 eV, and without phonons nothing is absorbed between the two.", "The transition across r²SCAN+rVV10's least direct gap, at the zone-boundary point k = (0, 0.5, 0), is weak: its Kane energy 2|p|²/m is 0.28 eV, as a mean over polarisations. The first transition at that point whose mean Kane energy is 1 eV or more lies 1.60 eV higher.", "Some polarisation reaches 1 per μm at 2.02 eV, and each has done so by 2.27 eV. But they don't all reach it at once until 3.24 eV.", "Up to 9 eV, the mean ε₂, smoothed by 0.1 eV, has peaks of 3.1 at 2.2 eV, 16 at 3.8 eV, 3.0 at 5.4 eV and 2.5 at 6.5 eV.", "Light of 589 nm lies above the direct gap, so the index there is the real part of a complex one, which we haven't tested and which can change fast with the wavelength. The mean index doesn't rise from 656 nm to 486, where it is 2.34 and 1.91, so it has no Abbe number.", "The mean indices, the absorption, its onsets and the efficiency are from n and k averaged over the three principal polarisations, whose permittivities are the eigenvalues of the complex tensor. The electronic permittivity is the mean of those eigenvalues in the static limit, and so needn't be the mean index squared. At 589 nm the three polarisations have indices of 1.64, 2.71 and 3.64, and coefficients 4πk/λ of 0.92, 0.79 and 18 per μm. The principal polarisations aren't all linear here, so their indices differ from those of linear ones, which give the birefringence. The onsets that are given for single polarisations are for linear ones, which needn't be these. Where the polarisations differ much, a real film or powder can be far from their mean, depending on its grains' size and orientation.", "Sunlight (AM1.5G) offers 15.7 mA/cm² above the band gap of 1.95 eV, of which a film 500 nm thick on a mirror, with no reflection at its front, absorbs 9.1 by direct transitions. With only the radiative loss of a perfect absorber with that gap, a film's efficiency would be 13.7%.", "At photon energies where a polarisation has a negative ε₁ and an ε₂ under 0.05, it reflects light and hardly absorbs it, so its k counts as zero in the absorption, the onsets and the efficiency. That holds for a uniform film, and for these smeared lines, which have no far tails. Lines with tails could absorb much of that light, and so could a film of very fine grains, unless all three ε₁ are negative. Counting that k would raise the efficiency from 13.7 to 14.5%.", "The remaining notes are on the crystal's structure and ground state.", "In our tests on crystals of molecules, so narrow a gap in r²SCAN+rVV10 was typically 25 to 40% narrower than HSE06's, which may itself be too narrow."]}, "run_times": {"this_property": ["HSE06 single point with band energies (36 atoms, 56 k-points, bands at 4 k-points): 35 s on 32 vCPUs (Intel Xeon).", "r²SCAN+rVV10 single point with independent-particle optics (36 atoms, 48 k-points, 24-point k-mesh for the optics, 151 bands, k·p interpolation between the k-points): 46 s on 16 vCPUs (Intel Xeon).", "r²SCAN+rVV10 single point with independent-particle optics (36 atoms, 48 k-points, 1 k-point for the optics, 44 empty bands): 28 s on 16 vCPUs (Intel Xeon).", "Together these used 38 vCPU-minutes."]}}